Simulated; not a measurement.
{"formula": "NaMoSiO5", "space_group": "C2/c", "property": "Bader charges", "method": {"name": "r²SCAN+U (U = 2.7 eV on Mo), with Bader's analysis of the density", "program": "our DFT code", "known_error": "In our tests on over 100 crystals, our DFT code's and VASP's mean charges of an element differed by 0.01 e in the median, and by about 0.3 e at most, in perchlorates, where our DFT code's match a calculation with all the electrons."}, "notes": ["Sites are numbered by element in the order of the structure's list, and are given only where an element's atoms differ by 0.05 e or more.", "A Bader charge is not an oxidation state: in a salt it's usually smaller, and in an alloy it also counts how the atoms share the space.", "Our own script averages the atoms' charges, and gives any maximum of the density on a bond between two like atoms of a non-metal or metalloid to those atoms.", "The remaining notes are on the crystal's structure and ground state.", "The gap in r²SCAN+U may be too narrow, but a U on Mo or W can also open a gap in a crystal that is really a metal.", "r²SCAN+U can choose the wrong magnetic order, or give one to a crystal that really has none.", "A U can give moments to a compound with one d electron that really has none, as it does the metal SrVO₃, and VO₂, whose ions really pair."], "values": {"mean_charges_e": {"Na": 0.9, "Mo": 2.77, "Si": 3.32, "O": -1.4}, "charges_of_unlike_sites_e": {"O1": -1.11, "O2": -1.47, "O3": -1.46}, "mean_basin_volumes_Å3": {"Na": 8.5, "Mo": 9.2, "Si": 2.8, "O": 15.0}}, "structure": {"cell": {"a": 6.674, "b": 8.674, "c": 7.257, "beta": 114.84}, "sites": [["Na", "4e", 0, 0.331, 0.25], ["Mo", "4a", 0, 0, 0], ["Si", "4e", 0, 0.6836, 0.25], ["O", "4e", 0, 0.0654, 0.25], ["O", "8f", 0.0967, 0.2098, 0.6201], ["O", "8f", 0.1906, 0.432, 0.9006]], "relaxed_in": "r²SCAN+U (U = 2.7 eV on Mo)", "starting_structure": "a calculated one from the Alexandria database"}, "ground_state": {"method": "r²SCAN+U", "program": "our DFT code", "energy_above_hull_meV_per_atom": 44, "magnetic_order": "ferromagnetic"}, "run_times": {"this_property": ["Our DFT code, r²SCAN+U single point with Bader charges (16 atoms, 240 k-points, spin-polarised): 48 s on 16 vCPUs (Intel Xeon)."]}}